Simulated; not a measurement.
{"material": "amorphous Zn₅₅In₃₇Sn₈ oxide", "family": "amorphous oxide semiconductors", "design": {"base": "Zn", "second": "Sn", "second_percent": 8, "third": "In", "third_percent": 37, "fourth": null, "fourth_percent": 0}, "nominal_atomic_percent": {"In": 16.34, "O": 55.85, "Sn": 3.53, "Zn": 24.28}, "method": "One cell of this glass, which learned potentials quenched from the melt and DFT then relaxed. One cell's values scatter about the glass's. Springs kept the hot anions from pairing. So fast a quench leaves more disorder than a real glass has, and the composition may really crystallise or unmix. VASP then calculated the cells in r²SCAN+rVV10 at one k-point, without spin. A cell counts as relaxed if no force is over 0.15 eV/Å. A learned potential proposes how the ions follow a strain or a field, and directions in which it slides are pinned. That can leave one cell's modulus a fifth too high. The moduli are Voigt's averages, an upper bound. Neighbours are counted within 1.32 times the cation's usual distance to its three nearest anions, and their means are over the cations. The mean bond length averages each kind of bond's median. The formation energy is from the elements' crystals and molecules, whose runs had their own cutoff and k-meshes, with no correction. The electrons' responses are plain r²SCAN's. ε∞ is from our DFT code, by perturbation theory on a 3×3×3 mesh, with the cells as VASP had relaxed them. The ions' part of κ is VASP's, with Born charges from a finite field at one k-point. The spectrum is VASP's, of independent electrons on a 3×3×3 mesh, with the empty bands raised by HSE06's shift. Tauc's line is fitted where α is 30,000 to 200,000 per cm, and no gap is given where it ends well below the cells' lowest transitions. The index is at 633 nm, from our DFT code's ε∞, with that spectrum's dispersion.", "check_against_measurements": {"summary": "Against measurements on dense films and bulk glasses of oxides and oxynitrides, this method's mean error, and its root-mean-square error in a change, were: density 1% low and 5% (45 cases); Young's modulus 18% low and 21% (29 cases); index 1% high and 3% (34 cases); dielectric constant κ 3% low and 37% (76 cases); Tauc gap 13% low and 23% (31 cases, and 1 with no value). Over amorphous materials of all sorts, they were 1% high and 2% for 50 bond lengths, and 1% high and 13% for 53 coordination numbers. No formation energy or thermal conductivity was compared. Those cases had ε∞ from VASP's finite field at one k-point, so the index and κ with our DFT code's ε∞ haven't been compared with measurements.", "properties": {"density": {"bar": "met", "least_change_taken_as_resolved": "12%"}, "Young's modulus": {"bar": "missed, with an error in a change of 21% (23% among films), against a bar of 11% and 64% for predicting no change", "least_change_taken_as_resolved": "26%"}, "refractive index": {"bar": "missed, with an error in a change of 4.1% among films, against a bar of 3.5% and 19% for predicting no change", "least_change_taken_as_resolved": "7%"}, "dielectric constant κ": {"bar": "missed, with an error in a change of 37% (45% among films), against a bar of 15% and 90% for predicting no change", "least_change_taken_as_resolved": "57%"}, "mean bond length": {"bar": "missed, with an error in a change of 2.7% among films, against a bar of 2% and 22% for predicting no change", "least_change_taken_as_resolved": "4%"}, "mean coordination number": {"bar": "missed, with an error in a change of 13% (15% among films), against a bar of 10% and 69% for predicting no change", "least_change_taken_as_resolved": "17%"}}}, "atoms_in_the_cell": {"In": 16, "O": 56, "Sn": 4, "Zn": 24}, "density_g_per_cm3": 6.167, "youngs_modulus_gpa": 103.367, "mean_coordination": 4.886, "mean_bond_length_angstrom": 2.072, "formation_energy_ev_per_atom": -1.645, "static_dielectric_constant": 15.497, "refractive_index": 2.198, "bulk_modulus_gpa": 118.328, "shear_modulus_gpa": 38.16, "electronic_dielectric_constant": 4.43, "hse06_gap_between_levels_at_gamma_ev": 2.002, "failures": [], "structure_from_the_learned_potential": {"cubic_cell_side_angstrom": 10.901, "positions_angstrom": {"In": [[1.641, 8.448, 2.783], [10.209, 4.956, 9.654], [5.336, 7.283, 2.653], [2.168, 1.172, 4.412], [4.317, 7.916, 10.265], [4.31, 4.137, 0.105], [1.103, 4.318, 6.431], [10.191, 2.793, 3.881], [6.567, 4.736, 8.59], [2.332, 5.102, 3.443], [4.022, 2.659, 6.982], [6.888, 1.746, 4.1], [7.537, 4.404, 1.837], [8.08, 4.284, 5.814], [3.309, 10.131, 7.25], [9.196, 9.662, 8.15]], "O": [[5.146, 3.134, 5.156], [10.375, 2.928, 9.214], [8.275, 8.958, 9.907], [1.952, 8.708, 6.732], [3.139, 10.885, 0.689], [2.221, 3.384, 7.898], [0.068, 9.274, 9.497], [0.79, 1.696, 2.896], [4.345, 5.786, 3.677], [4.664, 9.567, 8.964], [0.805, 1.345, 0.087], [3.185, 3.703, 1.992], [6.575, 0.514, 5.692], [4.628, 8.816, 6.098], [0.258, 5.706, 7.79], [3.761, 8.852, 3.048], [4.619, 4.138, 8.62], [6.468, 5.566, 6.415], [10.288, 8.366, 6.991], [8.647, 0.661, 7.983], [1.238, 4.555, 10.699], [7.566, 3.143, 7.483], [5.459, 8.732, 0.996], [5.72, 6.871, 9.035], [10.138, 8.198, 3.709], [8.426, 9.172, 1.57], [5.108, 1.299, 8.209], [3.183, 5.594, 6.306], [1.461, 6.441, 1.992], [2.101, 3.41, 4.825], [9.355, 4.032, 0.803], [6.19, 2.783, 2.301], [1.183, 10.143, 4.197], [9.111, 0.919, 3.663], [3.877, 6.127, 0.451], [1.594, 7.024, 4.506], [3.107, 0.949, 6.179], [3.385, 2.368, 10.506], [0.035, 4.71, 3.399], [2.515, 6.904, 9.046], [6.429, 3.943, 10.763], [6.7, 8.137, 4.153], [10.135, 3.239, 6.008], [2.379, 8.462, 0.24], [8.456, 5.744, 8.736], [3.716, 1.126, 3.001], [5.709, 0.398, 0.29], [8.147, 3.525, 3.889], [2.4, 0.116, 9.003], [9.0, 6.109, 5.431], [7.574, 8.343, 7.299], [6.306, 10.784, 3.048], [7.23, 6.371, 2.185], [8.351, 1.109, 0.578], [10.592, 6.722, 10.879], [0.36, 9.662, 1.461]], "Sn": [[1.82, 6.5, 0.025], [4.587, 10.426, 2.043], [4.197, 0.604, 9.852], [1.373, 10.274, 10.664]], "Zn": [[6.001, 9.774, 4.928], [10.683, 10.801, 2.954], [10.79, 5.125, 1.508], [6.726, 2.072, 0.457], [4.457, 2.991, 3.281], [2.266, 1.97, 1.43], [9.477, 2.327, 7.656], [9.842, 8.545, 0.311], [3.107, 7.463, 5.723], [9.862, 2.079, 0.044], [7.565, 7.39, 9.225], [8.185, 0.051, 2.199], [6.88, 1.183, 7.452], [4.883, 5.114, 5.412], [10.521, 6.412, 4.227], [0.39, 8.823, 5.396], [5.67, 8.35, 7.646], [9.521, 6.613, 7.216], [1.525, 2.713, 9.601], [8.335, 7.895, 3.003], [7.316, 7.22, 5.705], [0.984, 7.895, 8.207], [7.038, 9.738, 0.231], [3.186, 5.332, 8.211]]}}, "structure_relaxed_by_dft": {"cubic_cell_side_angstrom": 10.875, "positions_angstrom": {"In": [[1.611, 8.426, 2.796], [10.197, 4.942, 9.63], [5.32, 7.255, 2.63], [2.158, 1.183, 4.394], [4.31, 7.891, 10.239], [4.292, 4.129, 0.106], [1.109, 4.324, 6.398], [10.144, 2.786, 3.854], [6.546, 4.721, 8.576], [2.325, 5.096, 3.432], [4.019, 2.656, 6.956], [6.831, 1.753, 4.101], [7.515, 4.388, 1.832], [8.054, 4.267, 5.804], [3.308, 10.109, 7.224], [9.173, 9.631, 8.14]], "O": [[5.162, 3.115, 5.134], [10.357, 2.924, 9.187], [8.251, 8.941, 9.893], [1.943, 8.694, 6.713], [3.131, 10.845, 0.676], [2.208, 3.365, 7.862], [0.071, 9.239, 9.461], [0.777, 1.706, 2.876], [4.359, 5.737, 3.645], [4.653, 9.541, 8.943], [0.803, 1.334, 0.079], [3.153, 3.708, 1.979], [6.564, 0.506, 5.689], [4.619, 8.781, 6.085], [0.27, 5.711, 7.768], [3.73, 8.815, 3.05], [4.604, 4.114, 8.598], [6.452, 5.551, 6.414], [10.252, 8.349, 6.958], [8.655, 0.655, 7.942], [1.256, 4.546, 10.655], [7.55, 3.135, 7.479], [5.439, 8.707, 1.001], [5.717, 6.84, 9.028], [10.14, 8.18, 3.692], [8.398, 9.158, 1.579], [5.096, 1.291, 8.184], [3.177, 5.568, 6.293], [1.452, 6.434, 1.987], [2.124, 3.396, 4.808], [9.34, 4.015, 0.809], [6.161, 2.78, 2.288], [1.177, 10.138, 4.187], [9.081, 0.914, 3.677], [3.879, 6.117, 0.475], [1.602, 6.969, 4.501], [3.105, 0.949, 6.156], [3.387, 2.359, 10.48], [0.035, 4.695, 3.404], [2.532, 6.889, 9.025], [6.417, 3.943, 10.733], [6.676, 8.106, 4.134], [10.118, 3.244, 5.98], [2.376, 8.444, 0.233], [8.444, 5.718, 8.719], [3.697, 1.134, 2.979], [5.7, 0.391, 0.285], [8.112, 3.523, 3.874], [2.388, 0.123, 8.966], [8.969, 6.092, 5.418], [7.561, 8.321, 7.29], [6.273, 10.76, 3.05], [7.226, 6.361, 2.161], [8.335, 1.116, 0.595], [10.562, 6.707, 10.848], [0.359, 9.636, 1.454]], "Sn": [[1.819, 6.488, 0.026], [4.557, 10.393, 2.045], [4.189, 0.601, 9.826], [1.37, 10.242, 10.629]], "Zn": [[5.989, 9.745, 4.916], [10.651, 10.791, 2.924], [10.747, 5.141, 1.521], [6.7, 2.066, 0.443], [4.433, 3.014, 3.264], [2.25, 1.977, 1.419], [9.48, 2.319, 7.62], [9.814, 8.53, 0.33], [3.1, 7.444, 5.717], [9.848, 2.084, 0.054], [7.56, 7.359, 9.228], [8.151, 0.058, 2.215], [6.875, 1.178, 7.45], [4.88, 5.109, 5.396], [10.507, 6.394, 4.257], [0.366, 8.854, 5.396], [5.665, 8.329, 7.64], [9.488, 6.599, 7.202], [1.523, 2.675, 9.554], [8.325, 7.877, 3.006], [7.292, 7.208, 5.694], [0.982, 7.85, 8.175], [7.013, 9.714, 0.239], [3.167, 5.305, 8.203]]}}, "run_times": ["r²SCAN response to a field in our DFT code, 4 runs (97 to 100 atoms): 27 to 33 s each on one H100."]}